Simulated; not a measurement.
{"formula": "Tl2AgCrS4", "space_group": "C2/c", "property": "relaxed structure and formation energy", "method": {"name": "r²SCAN+rVV10", "program": "our DFT code"}, "notes": ["A learned potential took the relaxation's first steps, and DFT finished it. No distortion of lower symmetry was looked for, except any that an order of spins or orbitals brings, so the crystal may be unstable against one.", "The values with spin–orbit coupling rest on a further run, with no atom moved and the spins started along c. All the others leave it out. In our tests on six compounds, our DFT code and VASP differed by 0.01 eV per atom on average in the coupling's effect on the formation energy.", "The hull is built from a list of measured and predicted phases of these elements, in the same method. Most of those were relaxed by a learned potential and then loosely by DFT, which in a few left the potential's cell as it was.", "In our tests the cohesive energies of 22 transition metals missed by 0.4 eV per atom on average, and a compound carries its elements' errors in proportion.", "Without spin–orbit coupling, which lowers free atoms of Tl, Pb, Bi and Po, the cohesive energy is too high.", "The states at the Fermi level are averaged over about 0.1 eV.", "A label such as S1 counts that element's sites, in the structure's order.", "Our list of phases has no other structure of this formula, so none was compared.", "Without a U, r²SCAN+rVV10 can turn an insulating sulfide or selenide with moments into a metal, as r²SCAN did GaV₄S₈ in our tests, though most such metals had no gap in HSE06 either.", "r²SCAN+rVV10 can give a metal moments that are too large, or that the real one lacks, and can choose the wrong order."], "structure": {"cell": {"a": 12.716, "b": 5.844, "c": 11.915, "beta": 117.54}, "sites": [["Tl", "8f", 0.1932, 0.0937, 0.1084], ["Ag", "4e", 0, 0.4055, 0.25], ["Cr", "4e", 0, 0.9042, 0.25], ["S", "8f", 0.0247, 0.2916, 0.6123], ["S", "8f", 0.1581, 0.1017, 0.3514]], "relaxed_in": "r²SCAN+rVV10", "before_relaxation": {"source": "a calculated one from the Alexandria database", "space_group": "Fddd", "origin_choice": 2, "cell": {"a": 5.843, "b": 13.457, "c": 21.239}, "sites": [["Tl", "16g", 0.125, 0.125, 0.4442], ["Ag", "8a", 0.125, 0.125, 0.125], ["Cr", "8b", 0.125, 0.125, 0.625], ["S", "32h", 0.0704, 0.2787, 0.9351]]}}, "values": {"formation_energy_eV_per_atom": -0.452, "energy_above_hull_meV_per_atom": 87, "cohesive_energy_eV_per_atom": 3.44, "band_gap_eV": 0.0, "states_at_fermi_level_per_eV_per_atom": 0.25, "unenhanced_sommerfeld_coefficient_mJ_per_K2_per_mol_of_atoms": 0.59, "density_g_per_cm3": 5.9, "volume_Å3_per_atom": 24.53, "magnetic_order": "ferromagnetic", "kind_of_order_is_decided_in_this_method": true, "net_moment_μB_per_formula_unit": 1.0, "formation_energy_with_spin_orbit_eV_per_atom": -0.414, "band_gap_with_spin_orbit_eV": 0.0, "states_at_fermi_level_with_spin_orbit_per_eV_per_atom": 0.25, "dimensions_of_bonding": 3, "is_polar": false, "nearest_neighbours_Å": {"Cr–S": 2.14, "Ag–S": 2.53, "Tl–S": 3.03}, "neighbours": {"Tl": "6 S at 3.03 to 3.43 Å and 1 Ag at 3.63 Å [1 more S at 3.65 Å]", "Ag": "4 S at 2.53 Å, 2 Cr at 2.91 and 2.93 Å and 2 Tl at 3.63 Å [AgS₄ tetrahedron, angles 91 to 119°]", "Cr": "4 S at 2.14 Å and 2 Ag at 2.91 and 2.93 Å [CrS₄ tetrahedron, angles 107 to 115°]", "S1": "1 Cr at 2.14 Å, 1 Ag at 2.53 Å (Cr–S–Ag 77°) and 2 Tl at 3.03 and 3.12 Å", "S2": "1 Cr at 2.14 Å, 1 Ag at 2.53 Å (Cr–S–Ag 77°) and 4 Tl at 3.10 to 3.43 Å"}, "shortest_distances_of_other_pairs_Å": {"Tl–Cr": 3.73, "Tl–Tl": 3.94}, "lowest_mixture_of_other_formulas": [{"formula": "TlCr3S5", "space_group": "C2/m", "share_of_atoms": 0.375, "formation_energy_eV_per_atom": -0.998, "structure_is_from": "the Materials Project"}, {"formula": "Tl4S3", "space_group": "P2_1/c", "share_of_atoms": 0.303, "formation_energy_eV_per_atom": -0.371, "structure_is_from": "the Materials Project"}, {"formula": "AgS2", "space_group": "Pa-3", "share_of_atoms": 0.164, "formation_energy_eV_per_atom": -0.093, "structure_is_by_analogy": true}, {"formula": "Tl2Ag4S3", "space_group": "Pmmn", "share_of_atoms": 0.159, "formation_energy_eV_per_atom": -0.235, "structure_is_by_analogy": true}], "energy_above_that_mixture_meV_per_atom": 87}, "notes_on_the_results": {"notes": ["The crystal's relaxation began in space group Fddd with 16 atoms in the primitive cell, and didn't keep that symmetry.", "Through its 6 S, Tl shares edges with 5 Tl and 2 Cr, and corners with 4 Tl (Tl–S–Tl 119 to 153°), 6 Ag and 2 Cr. Through its 4 S, Ag shares edges with 2 Cr, and corners with 12 Tl. Through its 4 S, Cr shares edges with 4 Tl and 2 Ag, and corners with 4 Tl.", "The formation energy is relative to hcp Tl, fcc Ag, antiferromagnetic bcc Cr and orthorhombic S₈."], "on_the_method": {"known_error": "On compounds with a large volume per atom in our tests, it missed measured formation enthalpies by 0.06 eV per atom and volumes by 1.7% on average. Its competing phases and elements may have used any of our builds. Put on one zero, their energies agreed within 0.13 meV per atom in nine of ten, but about one magnetic run in fifty ended in another state."}}, "run_times": {"relaxation_and_ground_state": ["The learned potential PET-OMat, first guess at the structure, which DFT may not use (16 atoms): 12 s on 4 vCPUs (AMD EPYC).", "Our DFT code, r²SCAN+rVV10 single point (16 atoms, 32 k-points, spin-polarised): 34 s on 4 vCPUs (Intel Xeon).", "Our DFT code, r²SCAN+rVV10 single point, 19 runs: from 12 s (16 atoms, 160 k-points, spin-polarised, light settings) to 2.8 min (64 atoms, 40 k-points, spin-polarised, light settings) on 16 vCPUs, summing to 20 min.", "Our DFT code, r²SCAN+rVV10 relaxation, 7 runs (spin-polarised): from 30 s (16 atoms, 240 k-points, 2 steps) to 5.1 min (64 atoms, 80 k-points, 9 steps) on 16 vCPUs, summing to 13 min.", "Our DFT code, r²SCAN+rVV10 single point with band energies, 2 runs (16 atoms, 240 k-points, spin-polarised): 19 s (bands at 30 k-points) and 2.5 min (bands at 183 k-points) on 16 vCPUs.", "Our DFT code, r²SCAN+rVV10 single point with density of states (16 atoms, 64 k-points, 512-point k-mesh for the density of states, spin-polarised): 30 s on 16 vCPUs (Intel Xeon).", "Our DFT code, r²SCAN+rVV10+SOC single point with density of states (16 atoms, 64 k-points, 512-point k-mesh for the density of states): 2.5 min on 16 vCPUs (Intel Xeon).", "Together these used 11 vCPU-hours."]}}